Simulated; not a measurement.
{"formula": "La2MgGa6", "space_group": "P-3m1", "property": "orbital make-up of the electronic states", "method": {"name": "r²SCAN, with Löwdin's projections of the states", "program": "our DFT code", "known_error": "In our tests on 61 crystals, our DFT code and VASP agreed within 0.05 eV on a centre and 1 point on a share nine times in ten, but another choice of orbitals often changes a share by 10 to 60% of itself, and typically moves a centre by 0.1 eV, or by 0.3 for an early metal's d and 0.7 for a metal's p."}, "notes": ["Our DFT code projects the states on free atoms' orbitals, made orthogonal by Löwdin's method, and our own script averages over energy, so counts and shares are approximate.", "A shell's centre is the mean energy of the middle 80% of its filled states, over all its element's atoms, and its marks are the means around their 10% and 90% points. Its count includes its share of the bonds, so a formally empty shell has one too.", "Energies are from the Fermi level, and states are counted down to −12 eV, or −17 for La 5d, Ga 4s and Ga 4p. A shell may have gaps between its marks, so its centre is a mean and needn't be a level. Weight in a distant band can pull a mark far out, and the centre too.", "Densities of states are of both spins, and are converged to about 5%, except beside narrow peaks and in dips. Those at the Fermi level are averaged over about 0.1 eV, so beside a steep edge they take in its tail.", "The rest of the states lies in shells that aren't named, such as most elements' outer s, or in no orbital, as between the atoms. Most metals' empty p shells aren't projected on, so their neighbours' counts and shares take in part of that weight.", "The d shell of La is wide enough to take in part of the neighbours' states, so its weight in the filled states and at the Fermi level can be too high.", "The f shell of La is empty in the free atom, so its count is mixed in from other states, and its weight in the filled states and at the Fermi level depends much on the projection."], "values": {"filled_shells": {"La 5d": {"electrons_per_atom": 2.3, "centre_eV": -2.35, "lower_mark_eV": -6.6, "upper_mark_eV": -0.6}, "La 4f": {"electrons_per_atom": 0.2, "centre_eV": -1.61, "lower_mark_eV": -4.6, "upper_mark_eV": -0.3}, "Ga 4s": {"electrons_per_atom": 1.1, "centre_eV": -6.17, "lower_mark_eV": -9.3, "upper_mark_eV": -2.4}, "Ga 4p": {"electrons_per_atom": 2.1, "centre_eV": -2.91, "lower_mark_eV": -7.5, "upper_mark_eV": -0.7}}, "states_at_the_fermi_level_per_eV_per_atom": 0.3, "mean_states_per_eV_per_atom_in_ranges_from_the_fermi_level": {"−1.5 to 0 eV": 0.47, "−0.3 to 0 eV": 0.18, "0 to 0.3 eV": 0.4, "0 to 1.5 eV": 0.46}, "shares_at_the_fermi_level_percent": {"Ga 4p": 49, "La 5d": 27, "Ga 4s": 12, "La 4f": 7, "the rest": 5}, "states_at_the_fermi_level_per_eV_per_atom_of_its_element": {"La 5d": 0.36, "La 4f": 0.093, "Ga 4s": 0.056, "Ga 4p": 0.22}}, "structure": {"cell": {"a": 6.115, "c": 5.886}, "sites": [["La", "2d", "1/3", "2/3", 0.1532], ["Mg", "1a", 0, 0, 0], ["Ga", "6i", 0.1823, 0.8177, 0.6558]], "relaxed_in": "r²SCAN", "starting_structure": "a calculated one from the Alexandria database"}, "ground_state": {"method": "r²SCAN", "program": "our DFT code", "energy_above_hull_meV_per_atom": 41, "magnetic_order": "none"}, "notes_on_the_results": {"notes": ["Within 1.5 eV of the Fermi level the density of states, per eV and atom and averaged over about 0.1 eV, is highest (0.80) at the upper end of that range. Within 1.5 eV of the Fermi level it is lowest (0.16) at −0.15 eV."]}, "run_times": {"this_property": ["Our DFT code, r²SCAN single point with density of states (9 atoms, 294 k-points, 1,859-point k-mesh for the density of states): 19 s on 16 vCPUs (AMD EPYC)."]}}